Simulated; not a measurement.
{"series": "A molecule breaks one of a surface atom's bonds (the etchant: HF; the surface: amorphous Si₃N₄ with 4.3 NH₂ and 4.3 NH per nm²; the site: 3; the bond: to *N (a back bond); the atom's end groups: F₃; the atom's bonds to the solid: 1; the earlier steps: 2 × HF)", "what_changes": "the proton's relay", "about": "These values are gathered from the members' own records, and the series may have further members that aren't given here. A pair of members is compared in the methods that have both. The methods disagree on it if two put it in opposite orders, each by more than any stated margin, and it's otherwise too close to tell if one is within that margin. Signs are counted likewise. A percentage is null where the mean size is within the margin. Agreement between methods doesn't show that they're right.", "quantities": [{"quantity": "the barrier from the lowest earlier minimum on the surface to the saddle, in eV", "methods_and_checks": [{"for": ["HF", "a group of the surface", "none"], "about": "Plane-wave PAW DFT on slabs in VASP 6.6.1, with no zero-point terms. A learned potential proposed the structures, r²SCAN+rVV10 converged them, and any other method is a single point on those. Where 17 saddles from the same search were set against experiments, mostly for small molecules on silicon and metals, r²SCAN+rVV10's energy from the gas was off by 0.38 eV on average (70% of their mean size), and too low in 16. Against seven measured activation energies of eliminations from silanes, halodisilanes and germanes in the gas, r²SCAN+rVV10 with zero-point terms was off by 0.18 eV on average (8%), and missed our mark on the changes between like reactions (0.28 eV off, or about 100% of their mean size). On those molecules ωB97M-V (7%) and CCSD(T) (5%) met our marks. The highest step of one atom's removal didn't predict the measured activation energies of eight whole etches of Si and SiO₂, and missed our mark. Three of those, all by halogens or their atoms, had a stage for which no path to a stable product was found, and the other five were off by 0.8 eV on average (about 80%). These checks, and any counts of repeated searches, are from calculations in our DFT code, another code. The quickest 26 of 28 steps that were searched afresh in both codes had the same sort of outcome, though in one a search found only a part of the path. Their r²SCAN+rVV10 barriers and other energies differed by a mean 0.018 eV (under 2%), and by at most 0.05 eV but for two reaction energies (0.13 and 0.28 eV), whose searches probably found different products. The other 2 weren't compared. RPBE has no dispersion term, so can put a state that dispersion binds, as it does a large adsorbed molecule, far too high. The methods' agreement is therefore also counted without it. A value “on a cluster” is a hybrid's on the slab, corrected to the named method on a cluster that is cut from it, and so isn't independent of that hybrid's."}, {"for": ["H₂O", "NH₃"], "about": "Plane-wave PAW DFT on slabs in VASP 6.6.1, with no zero-point terms. A learned potential proposed the structures, r²SCAN+rVV10 converged them, and any other method is a single point on those. Where 17 saddles from the same search were set against experiments, mostly for small molecules on silicon and metals, r²SCAN+rVV10's energy from the gas was off by 0.38 eV on average (70% of their mean size), and too low in 16. Against seven measured activation energies of eliminations from silanes, halodisilanes and germanes in the gas, r²SCAN+rVV10 with zero-point terms was off by 0.18 eV on average (8%), and missed our mark on the changes between like reactions (0.28 eV off, or about 100% of their mean size). On those molecules ωB97M-V (7%) and CCSD(T) (5%) met our marks. The highest step of one atom's removal didn't predict the measured activation energies of eight whole etches of Si and SiO₂, and missed our mark. Three of those, all by halogens or their atoms, had a stage for which no path to a stable product was found, and the other five were off by 0.8 eV on average (about 80%). These checks, and any counts of repeated searches, are from calculations in our DFT code, another code. The quickest 26 of 28 steps that were searched afresh in both codes had the same sort of outcome, though in one a search found only a part of the path. Their r²SCAN+rVV10 barriers and other energies differed by a mean 0.018 eV (under 2%), and by at most 0.05 eV but for two reaction energies (0.13 and 0.28 eV), whose searches probably found different products. The other 2 weren't compared. RPBE has no dispersion term, so can put a state that dispersion binds, as it does a large adsorbed molecule, far too high. The methods' agreement is therefore also counted without it."}]}, {"quantity": "the largest rise on the whole way from the reactants to the products, any desorption included, in eV"}, {"quantity": "the saddle's energy from the gas, in eV", "methods_and_checks": [{"for": ["HF", "a group of the surface", "none"], "about": "Plane-wave PAW DFT on slabs in VASP 6.6.1, with no zero-point terms. A learned potential proposed the structures, r²SCAN+rVV10 converged them, and any other method is a single point on those. Where 17 saddles from the same search were set against experiments, mostly for small molecules on silicon and metals, r²SCAN+rVV10's energy from the gas was off by 0.38 eV on average (70% of their mean size), and too low in 16. Against seven measured activation energies of eliminations from silanes, halodisilanes and germanes in the gas, r²SCAN+rVV10 with zero-point terms was off by 0.18 eV on average (8%), and missed our mark on the changes between like reactions (0.28 eV off, or about 100% of their mean size). On those molecules ωB97M-V (7%) and CCSD(T) (5%) met our marks. The highest step of one atom's removal didn't predict the measured activation energies of eight whole etches of Si and SiO₂, and missed our mark. Three of those, all by halogens or their atoms, had a stage for which no path to a stable product was found, and the other five were off by 0.8 eV on average (about 80%). These checks, and any counts of repeated searches, are from calculations in our DFT code, another code. The quickest 26 of 28 steps that were searched afresh in both codes had the same sort of outcome, though in one a search found only a part of the path. Their r²SCAN+rVV10 barriers and other energies differed by a mean 0.018 eV (under 2%), and by at most 0.05 eV but for two reaction energies (0.13 and 0.28 eV), whose searches probably found different products. The other 2 weren't compared. RPBE has no dispersion term, so can put a state that dispersion binds, as it does a large adsorbed molecule, far too high. The methods' agreement is therefore also counted without it. A value “on a cluster” is a hybrid's on the slab, corrected to the named method on a cluster that is cut from it, and so isn't independent of that hybrid's."}, {"for": ["H₂O", "NH₃"], "about": "Plane-wave PAW DFT on slabs in VASP 6.6.1, with no zero-point terms. A learned potential proposed the structures, r²SCAN+rVV10 converged them, and any other method is a single point on those. Where 17 saddles from the same search were set against experiments, mostly for small molecules on silicon and metals, r²SCAN+rVV10's energy from the gas was off by 0.38 eV on average (70% of their mean size), and too low in 16. Against seven measured activation energies of eliminations from silanes, halodisilanes and germanes in the gas, r²SCAN+rVV10 with zero-point terms was off by 0.18 eV on average (8%), and missed our mark on the changes between like reactions (0.28 eV off, or about 100% of their mean size). On those molecules ωB97M-V (7%) and CCSD(T) (5%) met our marks. The highest step of one atom's removal didn't predict the measured activation energies of eight whole etches of Si and SiO₂, and missed our mark. Three of those, all by halogens or their atoms, had a stage for which no path to a stable product was found, and the other five were off by 0.8 eV on average (about 80%). These checks, and any counts of repeated searches, are from calculations in our DFT code, another code. The quickest 26 of 28 steps that were searched afresh in both codes had the same sort of outcome, though in one a search found only a part of the path. Their r²SCAN+rVV10 barriers and other energies differed by a mean 0.018 eV (under 2%), and by at most 0.05 eV but for two reaction energies (0.13 and 0.28 eV), whose searches probably found different products. The other 2 weren't compared. RPBE has no dispersion term, so can put a state that dispersion binds, as it does a large adsorbed molecule, far too high. The methods' agreement is therefore also counted without it."}], "members": [{"member": "HF", "note": "Only a part of the step has a saddle. On its path the second molecule reacts by itself, and relays no proton, and the first only takes its place afterwards."}, {"member": "H₂O", "note": "Its own record lists a doubt. Its saddle is very loose, or another motion's. In its adsorbed complex a proton is shared or has passed to a base. A proton is held on the way by the surface's own N, so the surface helps this path as a base or a relay would. A neighbouring NH₂ holds one of the water's protons until the bond has parted, and the water then relays it. At the highest saddle the bond has already stretched to 3.6 Å, as the SiF₄ swings away on its dative bond. ", "r²SCAN+rVV10": -0.3, "HSE06-D3(BJ)": -0.1, "rev-vdW-DF2": -0.18, "RPBE": 0.29}, {"member": "NH₃", "note": "Its own record lists a doubt.", "r²SCAN+rVV10": -0.39, "HSE06-D3(BJ)": -0.18, "rev-vdW-DF2": -0.27, "RPBE": 0.28}, {"member": "a group of the surface", "note": "Only a part of the step has a saddle."}, {"member": "none", "note": "Only a part of the step has a saddle."}], "agreement": {"margin": 0.03, "all methods but RPBE": {"on_each_member's_sign": {"agree": 2, "disagree": 0}, "on_each_pair's_order": {"agree": 1, "disagree": 0}}, "all methods": {"on_each_member's_sign": {"agree": 0, "disagree": 2}, "on_each_pair's_order": {"agree": 0, "disagree": 0, "too_close_to_tell": 1}}, "HSE06-D3(BJ) against r²SCAN+rVV10": {"on_each_member's_sign": {"agree": 2, "disagree": 0}, "on_each_pair's_order": {"agree": 1, "disagree": 0}, "mean_difference": 0.205, "mean_absolute_difference_as_percent_of_the_mean_size": 59.4, "mean_absolute_difference_in_changes_between_members_as_percent_of_their_mean_size": 11.1}, "rev-vdW-DF2 against r²SCAN+rVV10": {"on_each_member's_sign": {"agree": 2, "disagree": 0}, "on_each_pair's_order": {"agree": 1, "disagree": 0}, "mean_difference": 0.12, "mean_absolute_difference_as_percent_of_the_mean_size": 34.8, "mean_absolute_difference_in_changes_between_members_as_percent_of_their_mean_size": 0.0}, "RPBE against r²SCAN+rVV10": {"on_each_member's_sign": {"agree": 0, "disagree": 2}, "on_each_pair's_order": {"agree": 0, "disagree": 0, "too_close_to_tell": 1}, "mean_difference": 0.63, "mean_absolute_difference_as_percent_of_the_mean_size": 182.6, "mean_absolute_difference_in_changes_between_members_as_percent_of_their_mean_size": 88.9}}}, {"quantity": "the adsorption energy, in eV", "methods_and_checks": [{"for": ["HF", "a group of the surface", "none"], "about": "Plane-wave PAW DFT on slabs in VASP 6.6.1, with no zero-point terms. A learned potential proposed the structures, r²SCAN+rVV10 converged them, and any other method is a single point on those. Where 17 saddles from the same search were set against experiments, mostly for small molecules on silicon and metals, r²SCAN+rVV10's energy from the gas was off by 0.38 eV on average (70% of their mean size), and too low in 16. Against seven measured activation energies of eliminations from silanes, halodisilanes and germanes in the gas, r²SCAN+rVV10 with zero-point terms was off by 0.18 eV on average (8%), and missed our mark on the changes between like reactions (0.28 eV off, or about 100% of their mean size). On those molecules ωB97M-V (7%) and CCSD(T) (5%) met our marks. The highest step of one atom's removal didn't predict the measured activation energies of eight whole etches of Si and SiO₂, and missed our mark. Three of those, all by halogens or their atoms, had a stage for which no path to a stable product was found, and the other five were off by 0.8 eV on average (about 80%). These checks, and any counts of repeated searches, are from calculations in our DFT code, another code. The quickest 26 of 28 steps that were searched afresh in both codes had the same sort of outcome, though in one a search found only a part of the path. Their r²SCAN+rVV10 barriers and other energies differed by a mean 0.018 eV (under 2%), and by at most 0.05 eV but for two reaction energies (0.13 and 0.28 eV), whose searches probably found different products. The other 2 weren't compared. RPBE has no dispersion term, so can put a state that dispersion binds, as it does a large adsorbed molecule, far too high. The methods' agreement is therefore also counted without it. A value “on a cluster” is a hybrid's on the slab, corrected to the named method on a cluster that is cut from it, and so isn't independent of that hybrid's."}, {"for": ["H₂O", "NH₃"], "about": "Plane-wave PAW DFT on slabs in VASP 6.6.1, with no zero-point terms. A learned potential proposed the structures, r²SCAN+rVV10 converged them, and any other method is a single point on those. Where 17 saddles from the same search were set against experiments, mostly for small molecules on silicon and metals, r²SCAN+rVV10's energy from the gas was off by 0.38 eV on average (70% of their mean size), and too low in 16. Against seven measured activation energies of eliminations from silanes, halodisilanes and germanes in the gas, r²SCAN+rVV10 with zero-point terms was off by 0.18 eV on average (8%), and missed our mark on the changes between like reactions (0.28 eV off, or about 100% of their mean size). On those molecules ωB97M-V (7%) and CCSD(T) (5%) met our marks. The highest step of one atom's removal didn't predict the measured activation energies of eight whole etches of Si and SiO₂, and missed our mark. Three of those, all by halogens or their atoms, had a stage for which no path to a stable product was found, and the other five were off by 0.8 eV on average (about 80%). These checks, and any counts of repeated searches, are from calculations in our DFT code, another code. The quickest 26 of 28 steps that were searched afresh in both codes had the same sort of outcome, though in one a search found only a part of the path. Their r²SCAN+rVV10 barriers and other energies differed by a mean 0.018 eV (under 2%), and by at most 0.05 eV but for two reaction energies (0.13 and 0.28 eV), whose searches probably found different products. The other 2 weren't compared. RPBE has no dispersion term, so can put a state that dispersion binds, as it does a large adsorbed molecule, far too high. The methods' agreement is therefore also counted without it."}], "members": [{"member": "HF", "note": "Its own record lists a doubt. On its path the second molecule reacts by itself, and relays no proton, and the first only takes its place afterwards.", "r²SCAN+rVV10": -1.49, "CCSD(T) on a cluster": -1.34, "HSE06-D3(BJ)": -1.39, "rev-vdW-DF2": -1.41, "RPBE": -0.79, "ωB97M-V on a cluster": -1.4}, {"member": "H₂O", "note": "Its own record lists a doubt. In its adsorbed complex a proton is shared or has passed to a base.", "r²SCAN+rVV10": -1.49, "HSE06-D3(BJ)": -1.39, "rev-vdW-DF2": -1.44, "RPBE": -0.74}, {"member": "NH₃", "note": "Its own record lists a doubt.", "r²SCAN+rVV10": -1.39, "HSE06-D3(BJ)": -1.32, "rev-vdW-DF2": -1.33, "RPBE": -0.68}, {"member": "a group of the surface", "note": "Its own record lists a doubt.", "r²SCAN+rVV10": -0.89, "HSE06-D3(BJ)": -0.84, "rev-vdW-DF2": -0.85, "RPBE": -0.53, "ωB97M-V on a cluster": -0.85}, {"member": "none", "note": "Its own record lists a doubt.", "r²SCAN+rVV10": -0.89, "CCSD(T) on a cluster": -0.82, "HSE06-D3(BJ)": -0.84, "rev-vdW-DF2": -0.85, "RPBE": -0.52, "ωB97M-V on a cluster": -0.85}], "agreement": {"margin": 0.03, "all methods but CCSD(T) on a cluster and RPBE and ωB97M-V on a cluster": {"on_each_member's_sign": {"agree": 5, "disagree": 0}, "on_each_pair's_order": {"agree": 8, "disagree": 0, "too_close_to_tell": 2}}, "all methods": {"on_each_member's_sign": {"agree": 5, "disagree": 0}, "on_each_pair's_order": {"agree": 8, "disagree": 0, "too_close_to_tell": 2}}, "HSE06-D3(BJ) against r²SCAN+rVV10": {"on_each_member's_sign": {"agree": 5, "disagree": 0}, "on_each_pair's_order": {"agree": 8, "disagree": 0, "too_close_to_tell": 2}, "mean_difference": 0.074, "mean_absolute_difference_as_percent_of_the_mean_size": 6.0, "mean_absolute_difference_in_changes_between_members_as_percent_of_their_mean_size": 8.3}, "rev-vdW-DF2 against r²SCAN+rVV10": {"on_each_member's_sign": {"agree": 5, "disagree": 0}, "on_each_pair's_order": {"agree": 8, "disagree": 0, "too_close_to_tell": 2}, "mean_difference": 0.054, "mean_absolute_difference_as_percent_of_the_mean_size": 4.4, "mean_absolute_difference_in_changes_between_members_as_percent_of_their_mean_size": 5.6}, "RPBE against r²SCAN+rVV10": {"on_each_member's_sign": {"agree": 5, "disagree": 0}, "on_each_pair's_order": {"agree": 8, "disagree": 0, "too_close_to_tell": 2}, "mean_difference": 0.578, "mean_absolute_difference_as_percent_of_the_mean_size": 47.0, "mean_absolute_difference_in_changes_between_members_as_percent_of_their_mean_size": 62.2}, "ωB97M-V on a cluster against r²SCAN+rVV10": {"on_each_member's_sign": {"agree": 3, "disagree": 0}, "on_each_pair's_order": {"agree": 2, "disagree": 0, "too_close_to_tell": 1}, "mean_difference": 0.0567, "mean_absolute_difference_as_percent_of_the_mean_size": 5.2, "mean_absolute_difference_in_changes_between_members_as_percent_of_their_mean_size": 8.3}, "CCSD(T) on a cluster against r²SCAN+rVV10": {"on_each_member's_sign": {"agree": 2, "disagree": 0}, "on_each_pair's_order": {"agree": 1, "disagree": 0}, "mean_difference": 0.11, "mean_absolute_difference_as_percent_of_the_mean_size": 9.2, "mean_absolute_difference_in_changes_between_members_as_percent_of_their_mean_size": 13.3}}}, {"quantity": "the reaction energy, in eV", "methods_and_checks": [{"for": ["HF", "a group of the surface", "none"], "about": "Plane-wave PAW DFT on slabs in VASP 6.6.1, with no zero-point terms. A learned potential proposed the structures, r²SCAN+rVV10 converged them, and any other method is a single point on those. Where 17 saddles from the same search were set against experiments, mostly for small molecules on silicon and metals, r²SCAN+rVV10's energy from the gas was off by 0.38 eV on average (70% of their mean size), and too low in 16. Against seven measured activation energies of eliminations from silanes, halodisilanes and germanes in the gas, r²SCAN+rVV10 with zero-point terms was off by 0.18 eV on average (8%), and missed our mark on the changes between like reactions (0.28 eV off, or about 100% of their mean size). On those molecules ωB97M-V (7%) and CCSD(T) (5%) met our marks. The highest step of one atom's removal didn't predict the measured activation energies of eight whole etches of Si and SiO₂, and missed our mark. Three of those, all by halogens or their atoms, had a stage for which no path to a stable product was found, and the other five were off by 0.8 eV on average (about 80%). These checks, and any counts of repeated searches, are from calculations in our DFT code, another code. The quickest 26 of 28 steps that were searched afresh in both codes had the same sort of outcome, though in one a search found only a part of the path. Their r²SCAN+rVV10 barriers and other energies differed by a mean 0.018 eV (under 2%), and by at most 0.05 eV but for two reaction energies (0.13 and 0.28 eV), whose searches probably found different products. The other 2 weren't compared. RPBE has no dispersion term, so can put a state that dispersion binds, as it does a large adsorbed molecule, far too high. The methods' agreement is therefore also counted without it. A value “on a cluster” is a hybrid's on the slab, corrected to the named method on a cluster that is cut from it, and so isn't independent of that hybrid's. A relay comes back unchanged, so it can't change this energy. Any differences here only show which forms of the surface and the product each case's search found."}, {"for": ["H₂O", "NH₃"], "about": "Plane-wave PAW DFT on slabs in VASP 6.6.1, with no zero-point terms. A learned potential proposed the structures, r²SCAN+rVV10 converged them, and any other method is a single point on those. Where 17 saddles from the same search were set against experiments, mostly for small molecules on silicon and metals, r²SCAN+rVV10's energy from the gas was off by 0.38 eV on average (70% of their mean size), and too low in 16. Against seven measured activation energies of eliminations from silanes, halodisilanes and germanes in the gas, r²SCAN+rVV10 with zero-point terms was off by 0.18 eV on average (8%), and missed our mark on the changes between like reactions (0.28 eV off, or about 100% of their mean size). On those molecules ωB97M-V (7%) and CCSD(T) (5%) met our marks. The highest step of one atom's removal didn't predict the measured activation energies of eight whole etches of Si and SiO₂, and missed our mark. Three of those, all by halogens or their atoms, had a stage for which no path to a stable product was found, and the other five were off by 0.8 eV on average (about 80%). These checks, and any counts of repeated searches, are from calculations in our DFT code, another code. The quickest 26 of 28 steps that were searched afresh in both codes had the same sort of outcome, though in one a search found only a part of the path. Their r²SCAN+rVV10 barriers and other energies differed by a mean 0.018 eV (under 2%), and by at most 0.05 eV but for two reaction energies (0.13 and 0.28 eV), whose searches probably found different products. The other 2 weren't compared. RPBE has no dispersion term, so can put a state that dispersion binds, as it does a large adsorbed molecule, far too high. The methods' agreement is therefore also counted without it. A relay comes back unchanged, so it can't change this energy. Any differences here only show which forms of the surface and the product each case's search found."}], "members": [{"member": "HF", "note": "Its own record lists a doubt. On its path the second molecule reacts by itself, and relays no proton, and the first only takes its place afterwards.", "r²SCAN+rVV10": -0.49, "CCSD(T) on a cluster": -0.51, "HSE06-D3(BJ)": -0.34, "rev-vdW-DF2": -0.45, "RPBE": -1.09, "ωB97M-V on a cluster": -0.39}, {"member": "H₂O", "note": "Its own record lists a doubt. In its adsorbed complex a proton is shared or has passed to a base.", "r²SCAN+rVV10": -0.49, "HSE06-D3(BJ)": -0.34, "rev-vdW-DF2": -0.45, "RPBE": -1.09}, {"member": "NH₃", "note": "Its own record lists a doubt.", "r²SCAN+rVV10": -0.54, "HSE06-D3(BJ)": -0.39, "rev-vdW-DF2": -0.47, "RPBE": -1.1}, {"member": "a group of the surface", "note": "Its own record lists a doubt.", "r²SCAN+rVV10": -0.49, "HSE06-D3(BJ)": -0.34, "rev-vdW-DF2": -0.45, "RPBE": -1.09, "ωB97M-V on a cluster": -0.39}, {"member": "none", "note": "Its own record lists a doubt.", "r²SCAN+rVV10": -0.49, "CCSD(T) on a cluster": -0.52, "HSE06-D3(BJ)": -0.35, "rev-vdW-DF2": -0.45, "RPBE": -1.09, "ωB97M-V on a cluster": -0.4}], "agreement": {"margin": 0.03, "all methods but CCSD(T) on a cluster and RPBE and ωB97M-V on a cluster": {"on_each_member's_sign": {"agree": 5, "disagree": 0}, "on_each_pair's_order": {"agree": 0, "disagree": 0, "too_close_to_tell": 10}}, "all methods": {"on_each_member's_sign": {"agree": 5, "disagree": 0}, "on_each_pair's_order": {"agree": 0, "disagree": 0, "too_close_to_tell": 10}}, "HSE06-D3(BJ) against r²SCAN+rVV10": {"on_each_member's_sign": {"agree": 5, "disagree": 0}, "on_each_pair's_order": {"agree": 4, "disagree": 0, "too_close_to_tell": 6}, "mean_difference": 0.148, "mean_absolute_difference_as_percent_of_the_mean_size": 29.6, "mean_absolute_difference_in_changes_between_members_as_percent_of_their_mean_size": null}, "rev-vdW-DF2 against r²SCAN+rVV10": {"on_each_member's_sign": {"agree": 5, "disagree": 0}, "on_each_pair's_order": {"agree": 0, "disagree": 0, "too_close_to_tell": 10}, "mean_difference": 0.046, "mean_absolute_difference_as_percent_of_the_mean_size": 9.2, "mean_absolute_difference_in_changes_between_members_as_percent_of_their_mean_size": null}, "RPBE against r²SCAN+rVV10": {"on_each_member's_sign": {"agree": 5, "disagree": 0}, "on_each_pair's_order": {"agree": 0, "disagree": 0, "too_close_to_tell": 10}, "mean_difference": -0.592, "mean_absolute_difference_as_percent_of_the_mean_size": 118.4, "mean_absolute_difference_in_changes_between_members_as_percent_of_their_mean_size": null}, "ωB97M-V on a cluster against r²SCAN+rVV10": {"on_each_member's_sign": {"agree": 3, "disagree": 0}, "on_each_pair's_order": {"agree": 0, "disagree": 0, "too_close_to_tell": 3}, "mean_difference": 0.0967, "mean_absolute_difference_as_percent_of_the_mean_size": 19.7, "mean_absolute_difference_in_changes_between_members_as_percent_of_their_mean_size": null}, "CCSD(T) on a cluster against r²SCAN+rVV10": {"on_each_member's_sign": {"agree": 2, "disagree": 0}, "on_each_pair's_order": {"agree": 0, "disagree": 0, "too_close_to_tell": 1}, "mean_difference": -0.025, "mean_absolute_difference_as_percent_of_the_mean_size": 5.1, "mean_absolute_difference_in_changes_between_members_as_percent_of_their_mean_size": null}}}]}